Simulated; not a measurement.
{"formula": "La2Au4GaGe3", "space_group": "P-4m2", "property": "Bader charges", "method": {"name": "r²SCAN, with Bader's analysis of the density", "program": "our DFT code", "known_error": "In our tests on over 100 crystals, our DFT code's and VASP's mean charges of an element differed by 0.01 e in the median, and by about 0.3 e at most, in perchlorates, where our DFT code's match a calculation with all the electrons."}, "notes": ["Sites are numbered by element in the order of the structure's list, and are given only where an element's atoms differ by 0.05 e or more.", "A Bader charge is not an oxidation state: in a salt it's usually smaller, and in an alloy it also counts how the atoms share the space.", "Our own script averages the atoms' charges, and gives any maximum of the density on a bond between two like atoms of a non-metal or metalloid to those atoms.", "Electrons between the atoms, as in an electride, count as an atom's unless the density has a maximum there.", "The values leave out spin–orbit coupling."], "values": {"mean_charges_e": {"La": 1.64, "Au": -0.95, "Ga": 0.35, "Ge": 0.05}, "charges_of_unlike_sites_e": {"Au1": -0.75, "Au2": -0.73, "Au3": -1.16, "Ge1": 0.1, "Ge2": 0.02}, "mean_basin_volumes_Å3": {"La": 22.4, "Au": 23.8, "Ga": 15.9, "Ge": 17.8}}, "structure": {"cell": {"a": 4.446, "c": 10.588}, "sites": [["La", "2g", 0, 0.5, 0.2456], ["Au", "1a", 0, 0, 0], ["Au", "1b", 0.5, 0.5, 0], ["Au", "2g", 0, 0.5, 0.6284], ["Ga", "1c", 0.5, 0.5, 0.5], ["Ge", "1d", 0, 0, 0.5], ["Ge", "2g", 0, 0.5, 0.8659]], "relaxed_in": "r²SCAN", "starting_structure": "a calculated one from the Alexandria database"}, "ground_state": {"method": "r²SCAN", "program": "our DFT code", "energy_above_hull_meV_per_atom": 0, "magnetic_order": "none"}, "run_times": {"this_property": ["Our DFT code, r²SCAN single point with Bader charges (10 atoms, 432 k-points): 44 s on 4 vCPUs (AMD EPYC)."]}}